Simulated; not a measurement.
{"material": "amorphous Al₀.₉Ti₀.₁O₁.₅₅ on GaN", "family": "amorphous insulators on GaN and silicon carbide", "design": {"channel": "GaN", "host": "Al", "guest": "Ti", "share": 0.1, "nitrogen": 0}, "what": "one periodic stack of amorphous Al₀.₉Ti₀.₁O₁.₅₅ and GaN(0001), with two interfaces", "formula": "Al44Ga120Ti5H18N120O85", "method": "Quenched from the melt with the learned potential PET-MAD, and partly relaxed in r²SCAN with the channel's inner planes held. The barriers use this stack's line-up, HSE06 edges for the channel, and dielectric-dependent PBE0 edges for the vibrating glass. The channel is two mirrored halves, whose backs are capped with hydrogen and face each other across a gap.", "check_against_measurements": {"summary": "Barriers for holes were compared with 18 photoemission values from three groups, mostly of simple oxides on GaN. A change of insulator within one group's values was 0.63 eV off, against 1.03 eV for predicting no change, but among the metal oxides alone it was hardly better than predicting no change. Barriers for electrons failed the same check (1.6 eV off, no better than no change), and oxynitrides, the interface's own dipole and the other properties are unchecked.", "properties": {"barrier for holes": {"bar": "missed, with an error in a change of 0.63 eV, where 0.5 was allowed and predicting no change gives 1.03", "least_change_taken_as_resolved": "0.65 eV"}}, "failed": {"barrier for electrons": "an error in a change of 1.63 eV, against a bar of 0.50 and 1.60 for predicting no change"}}, "known_limit": "Against 12 measured cases on GaN and SiC, ten of this method's conduction edges were within about 0.8 eV, as often high as low. MgO's was about 3 eV too low, and that of an oxide of Al and Ti 1.5 eV too high. So a change in the barrier for electrons between insulators was no better than predicting none.", "caveats": ["By our own rule, a cell is partly crystallised if its cations' strongest Bragg peak is over half a perfect crystal's. Glassy ones have 0.15 to 0.4 of it, and some lie between.", "The hybrid's gaps of these glasses can miss those of real films by about 2 eV either way. Silica's is 9.9 eV against a measured 8.9 (Afanas'ev and Stesmans, 2000), and MgO's barriers on GaN are 2.3 eV for holes and 0.1 for electrons, against a measured 1.2 and 2.8 (Supardan and colleagues, 2019)."], "why_null": "On GaN, this method put the conduction edge about 3 eV too low for MgO, and 1.5 eV too high for an oxide of Al and Ti, so it gives no barrier for electrons for insulators like those.", "against_photoemission": "This very pair wasn't compared. In the check's Al₂O₃ on GaN, the insulator's conduction edge over the channel's valence edge is 0.13 eV above the median of 3 series of measurements (whose values span 0.8 eV), and the barrier for holes is within 0.1 eV of the median of 2 series of measurements (whose values span 0.8 eV). This design may miss by another amount.", "quench_ps": 13.8, "partly_crystallised": false, "strongest_bragg_peak_of_the_cations": 0.318, "barriers_ev": {"electrons": null, "holes": 0.954}, "r2scan_gap_at_one_k_point_ev": 1.391, "largest_force_left_ev_angstrom": 0.393, "structure_from_learned_potential": {"lattice_angstrom": [[9.567, 5.524, 0.0], [-9.567, 5.524, 0.0], [0.0, 0.0, 46.219]], "sites_fractional": [["Ga", 0.0006, 0.5039, 0.6063], ["Ga", 0.1698, 0.8357, 0.6052], ["Ga", 0.0054, 0.9956, 0.6048], ["Ga", 0.171, 0.3296, 0.6091], ["Ga", 0.3326, 0.665, 0.6051], ["Ga", 0.3367, 0.1645, 0.6064], ["Ga", 0.505, 0.4982, 0.6086], ["Ga", 0.6662, 0.8238, 0.6039], ["Ga", 0.5075, 0.9951, 0.6068], ["Ga", 0.676, 0.329, 0.6094], ["Ga", 0.8312, 0.6598, 0.6056], ["Ga", 0.8433, 0.1657, 0.6081], ["N", 0.1683, 0.6675, 0.5922], ["N", 0.3413, 0.0001, 0.5933], ["N", 0.1708, 0.1667, 0.5922], ["N", 0.3358, 0.4969, 0.5949], ["N", 0.5002, 0.8279, 0.5915], ["N", 0.5077, 0.331, 0.5951], ["N", 0.6662, 0.6581, 0.5911], ["N", 0.8357, 0.9963, 0.5938], ["N", 0.6744, 0.1638, 0.5944], ["N", 0.8325, 0.4941, 0.5922], ["N", 0.9993, 0.8269, 0.5923], ["N", 0.0074, 0.337, 0.5947], ["Ga", 0.1666, 0.6666, 0.5503], ["Ga", 0.3348, 0.0003, 0.5507], ["Ga", 0.1676, 0.1675, 0.5504], ["Ga", 0.3339, 0.4989, 0.5515], ["Ga", 0.4996, 0.8327, 0.55], ["Ga", 0.5021, 0.3334, 0.5518], ["Ga", 0.6662, 0.6647, 0.5499], ["Ga", 0.8335, 0.0, 0.5508], ["Ga", 0.6679, 0.1668, 0.5515], ["Ga", 0.8327, 0.4987, 0.5506], ["Ga", 0.9995, 0.832, 0.5502], ["Ga", 0.0016, 0.3341, 0.5515], ["N", 0.0, 0.5, 0.537], ["N", 0.1667, 0.8333, 0.537], ["N", 0.0, 0.0, 0.537], ["N", 0.1667, 0.3333, 0.537], ["N", 0.3333, 0.6667, 0.537], ["N", 0.3333, 0.1667, 0.537], ["N", 0.5, 0.5, 0.537], ["N", 0.6667, 0.8333, 0.537], ["N", 0.5, 0.0, 0.537], ["N", 0.6667, 0.3333, 0.537], ["N", 0.8333, 0.6667, 0.537], ["N", 0.8333, 0.1667, 0.537], ["Ga", 0.0, 0.5, 0.4947], ["Ga", 0.1667, 0.8333, 0.4947], ["Ga", 0.0, 0.0, 0.4947], ["Ga", 0.1667, 0.3333, 0.4947], ["Ga", 0.3333, 0.6667, 0.4947], ["Ga", 0.3333, 0.1667, 0.4947], ["Ga", 0.5, 0.5, 0.4947], ["Ga", 0.6667, 0.8333, 0.4947], ["Ga", 0.5, 0.0, 0.4947], ["Ga", 0.6667, 0.3333, 0.4947], ["Ga", 0.8333, 0.6667, 0.4947], ["Ga", 0.8333, 0.1667, 0.4947], ["N", 0.1667, 0.6667, 0.4808], ["N", 0.3333, 1.0, 0.4808], ["N", 0.1667, 0.1667, 0.4808], ["N", 0.3333, 0.5, 0.4808], ["N", 0.5, 0.8333, 0.4808], ["N", 0.5, 0.3333, 0.4808], ["N", 0.6667, 0.6667, 0.4808], ["N", 0.8333, 1.0, 0.4808], ["N", 0.6667, 0.1667, 0.4808], ["N", 0.8333, 0.5, 0.4808], ["N", 0.0, 0.8333, 0.4808], ["N", 1.0, 0.3333, 0.4808], ["Ga", 0.1667, 0.6667, 0.4385], ["Ga", 0.3333, 1.0, 0.4385], ["Ga", 0.1667, 0.1667, 0.4385], ["Ga", 0.3333, 0.5, 0.4385], ["Ga", 0.5, 0.8333, 0.4385], ["Ga", 0.5, 0.3333, 0.4385], ["Ga", 0.6667, 0.6667, 0.4385], ["Ga", 0.8333, 1.0, 0.4385], ["Ga", 0.6667, 0.1667, 0.4385], ["Ga", 0.8333, 0.5, 0.4385], ["Ga", 0.0, 0.8333, 0.4385], ["Ga", 1.0, 0.3333, 0.4385], ["N", 0.0, 0.5, 0.4246], ["N", 0.1667, 0.8333, 0.4246], ["N", 0.0, 0.0, 0.4246], ["N", 0.1667, 0.3333, 0.4246], ["N", 0.3333, 0.6667, 0.4246], ["N", 0.3333, 0.1667, 0.4246], ["N", 0.5, 0.5, 0.4246], ["N", 0.6667, 0.8333, 0.4246], ["N", 0.5, 0.0, 0.4246], ["N", 0.6667, 0.3333, 0.4246], ["N", 0.8333, 0.6667, 0.4246], ["N", 0.8333, 0.1667, 0.4246], ["Ga", 0.0, 0.5, 0.3823], ["Ga", 0.1667, 0.8333, 0.3823], ["Ga", 0.0, 0.0, 0.3823], ["Ga", 0.1667, 0.3333, 0.3823], ["Ga", 0.3333, 0.6667, 0.3823], ["Ga", 0.3333, 0.1667, 0.3823], ["Ga", 0.5, 0.5, 0.3823], ["Ga", 0.6667, 0.8333, 0.3823], ["Ga", 0.5, 0.0, 0.3823], ["Ga", 0.6667, 0.3333, 0.3823], ["Ga", 0.8333, 0.6667, 0.3823], ["Ga", 0.8333, 0.1667, 0.3823], ["N", 0.1667, 0.6667, 0.3684], ["N", 0.3333, 1.0, 0.3684], ["N", 0.1667, 0.1667, 0.3684], ["N", 0.3333, 0.5, 0.3684], ["N", 0.5, 0.8333, 0.3684], ["N", 0.5, 0.3333, 0.3684], ["N", 0.6667, 0.6667, 0.3684], ["N", 0.8333, 1.0, 0.3684], ["N", 0.6667, 0.1667, 0.3684], ["N", 0.8333, 0.5, 0.3684], ["N", 0.0, 0.8333, 0.3684], ["N", 1.0, 0.3333, 0.3684], ["H", 0.3333, 1.0, 0.3464], ["H", 0.1667, 0.1667, 0.3464], ["H", 0.3333, 0.5, 0.3464], ["H", 0.5, 0.8333, 0.3464], ["H", 0.6667, 0.6667, 0.3464], ["H", 0.6667, 0.1667, 0.3464], ["H", 0.8333, 0.5, 0.3464], ["H", 0.0, 0.8333, 0.3464], ["H", 1.0, 0.3333, 0.3464], ["Ga", 0.0018, 0.5086, 0.9961], ["Ga", 0.1695, 0.8396, 0.9997], ["Ga", 0.997, 0.0004, 0.0018], ["Ga", 0.164, 0.3334, 0.0005], ["Ga", 0.3353, 0.6725, 0.0008], ["Ga", 0.3306, 0.1658, 0.0008], ["Ga", 0.5012, 0.4961, 0.9988], ["Ga", 0.6601, 0.8327, 0.003], ["Ga", 0.5034, 0.0079, 0.0005], ["Ga", 0.6688, 0.3347, 0.0016], ["Ga", 0.8323, 0.6675, 0.998], ["Ga", 0.8339, 0.1685, 0.0038], ["N", 0.1661, 0.6698, 0.0134], ["N", 0.3347, 0.0031, 0.0144], ["N", 0.1637, 0.1676, 0.0145], ["N", 0.3345, 0.5007, 0.012], ["N", 0.4981, 0.839, 0.0151], ["N", 0.4992, 0.3315, 0.0144], ["N", 0.6634, 0.6634, 0.0137], ["N", 0.8305, 0.9991, 0.0158], ["N", 0.669, 0.1703, 0.0157], ["N", 0.8365, 0.505, 0.0129], ["N", 0.9997, 0.8342, 0.0131], ["N", 0.0029, 0.342, 0.0132], ["Ga", 0.1658, 0.6667, 0.0556], ["Ga", 0.3335, 0.0002, 0.0563], ["Ga", 0.1663, 0.1667, 0.0566], ["Ga", 0.3342, 0.5002, 0.0556], ["Ga", 0.4994, 0.8343, 0.0569], ["Ga", 0.4999, 0.333, 0.0563], ["Ga", 0.6665, 0.6654, 0.056], ["Ga", 0.833, 0.9996, 0.0573], ["Ga", 0.6663, 0.1668, 0.0572], ["Ga", 0.8349, 0.5015, 0.0554], ["Ga", 1.0, 0.8328, 0.0558], ["Ga", 0.0012, 0.3363, 0.0559], ["N", 0.0, 0.5, 0.07], ["N", 0.1667, 0.8333, 0.07], ["N", 0.0, 0.0, 0.07], ["N", 0.1667, 0.3333, 0.07], ["N", 0.3333, 0.6667, 0.07], ["N", 0.3333, 0.1667, 0.07], ["N", 0.5, 0.5, 0.07], ["N", 0.6667, 0.8333, 0.07], ["N", 0.5, 0.0, 0.07], ["N", 0.6667, 0.3333, 0.07], ["N", 0.8333, 0.6667, 0.07], ["N", 0.8333, 0.1667, 0.07], ["Ga", 0.0, 0.5, 0.1124], ["Ga", 0.1667, 0.8333, 0.1124], ["Ga", 0.0, 0.0, 0.1124], ["Ga", 0.1667, 0.3333, 0.1124], ["Ga", 0.3333, 0.6667, 0.1124], ["Ga", 0.3333, 0.1667, 0.1124], ["Ga", 0.5, 0.5, 0.1124], ["Ga", 0.6667, 0.8333, 0.1124], ["Ga", 0.5, 0.0, 0.1124], ["Ga", 0.6667, 0.3333, 0.1124], ["Ga", 0.8333, 0.6667, 0.1124], ["Ga", 0.8333, 0.1667, 0.1124], ["N", 0.1667, 0.6667, 0.1262], ["N", 0.3333, 1.0, 0.1262], ["N", 0.1667, 0.1667, 0.1262], ["N", 0.3333, 0.5, 0.1262], ["N", 0.5, 0.8333, 0.1262], ["N", 0.5, 0.3333, 0.1262], ["N", 0.6667, 0.6667, 0.1262], ["N", 0.8333, 1.0, 0.1262], ["N", 0.6667, 0.1667, 0.1262], ["N", 0.8333, 0.5, 0.1262], ["N", 0.0, 0.8333, 0.1262], ["N", 1.0, 0.3333, 0.1262], ["Ga", 0.1667, 0.6667, 0.1686], ["Ga", 0.3333, 1.0, 0.1686], ["Ga", 0.1667, 0.1667, 0.1686], ["Ga", 0.3333, 0.5, 0.1686], ["Ga", 0.5, 0.8333, 0.1686], ["Ga", 0.5, 0.3333, 0.1686], ["Ga", 0.6667, 0.6667, 0.1686], ["Ga", 0.8333, 1.0, 0.1686], ["Ga", 0.6667, 0.1667, 0.1686], ["Ga", 0.8333, 0.5, 0.1686], ["Ga", 0.0, 0.8333, 0.1686], ["Ga", 1.0, 0.3333, 0.1686], ["N", 0.0, 0.5, 0.1824], ["N", 0.1667, 0.8333, 0.1824], ["N", 0.0, 0.0, 0.1824], ["N", 0.1667, 0.3333, 0.1824], ["N", 0.3333, 0.6667, 0.1824], ["N", 0.3333, 0.1667, 0.1824], ["N", 0.5, 0.5, 0.1824], ["N", 0.6667, 0.8333, 0.1824], ["N", 0.5, 0.0, 0.1824], ["N", 0.6667, 0.3333, 0.1824], ["N", 0.8333, 0.6667, 0.1824], ["N", 0.8333, 0.1667, 0.1824], ["Ga", 0.0, 0.5, 0.2248], ["Ga", 0.1667, 0.8333, 0.2248], ["Ga", 0.0, 0.0, 0.2248], ["Ga", 0.1667, 0.3333, 0.2248], ["Ga", 0.3333, 0.6667, 0.2248], ["Ga", 0.3333, 0.1667, 0.2248], ["Ga", 0.5, 0.5, 0.2248], ["Ga", 0.6667, 0.8333, 0.2248], ["Ga", 0.5, 0.0, 0.2248], ["Ga", 0.6667, 0.3333, 0.2248], ["Ga", 0.8333, 0.6667, 0.2248], ["Ga", 0.8333, 0.1667, 0.2248], ["N", 0.1667, 0.6667, 0.2386], ["N", 0.3333, 1.0, 0.2386], ["N", 0.1667, 0.1667, 0.2386], ["N", 0.3333, 0.5, 0.2386], ["N", 0.5, 0.8333, 0.2386], ["N", 0.5, 0.3333, 0.2386], ["N", 0.6667, 0.6667, 0.2386], ["N", 0.8333, 1.0, 0.2386], ["N", 0.6667, 0.1667, 0.2386], ["N", 0.8333, 0.5, 0.2386], ["N", 0.0, 0.8333, 0.2386], ["N", 1.0, 0.3333, 0.2386], ["H", 0.3333, 1.0, 0.2607], ["H", 0.1667, 0.1667, 0.2607], ["H", 0.3333, 0.5, 0.2607], ["H", 0.5, 0.8333, 0.2607], ["H", 0.6667, 0.6667, 0.2607], ["H", 0.6667, 0.1667, 0.2607], ["H", 0.8333, 0.5, 0.2607], ["H", 0.0, 0.8333, 0.2607], ["H", 1.0, 0.3333, 0.2607], ["Ti", 0.3443, 0.0249, 0.9351], ["Al", 0.2862, 0.5936, 0.7682], ["O", 0.5915, 0.7228, 0.6911], ["Ti", 0.5009, 0.8077, 0.6616], ["O", 0.4241, 0.3798, 0.7783], ["O", 0.6228, 0.7578, 0.6413], ["Al", 0.0018, 0.9767, 0.7279], ["Al", 0.8284, 0.7239, 0.7915], ["O", 0.7364, 0.9671, 0.8032], ["O", 0.7571, 0.45, 0.8477], ["O", 0.9677, 0.908, 0.788], ["O", 0.2559, 0.0477, 0.9052], ["O", 0.4208, 0.6139, 0.7399], ["O", 0.5464, 0.9702, 0.6448], ["Al", 0.9052, 0.6231, 0.8536], ["O", 0.3471, 0.7057, 0.9618], ["Al", 0.6681, 0.3113, 0.7518], ["Al", 0.3104, 0.3094, 0.9451], ["O", 0.8423, 0.1763, 0.9638], ["O", 0.3708, 0.8765, 0.9225], ["O", 0.952, 0.4499, 0.8013], ["Al", 0.2124, 0.7209, 0.9433], ["Al", 0.9718, 0.4679, 0.7273], ["O", 0.3405, 0.2806, 0.7001], ["O", 0.8202, 0.3165, 0.9204], ["O", 0.2729, 0.9988, 0.6959], ["O", 0.6964, 0.7202, 0.8118], ["O", 0.0087, 0.4235, 0.8845], ["O", 0.8064, 0.8371, 0.9127], ["O", 0.2616, 0.149, 0.7984], ["O", 0.0518, 0.0688, 0.6945], ["O", 0.7666, 0.1243, 0.8737], ["O", 0.4468, 0.0751, 0.7881], ["O", 0.8984, 0.1867, 0.6479], ["Al", 0.772, 0.3674, 0.815], ["O", 0.6639, 0.996, 0.9218], ["Al", 0.3456, 0.318, 0.6646], ["O", 0.3147, 0.6875, 0.6457], ["O", 0.9294, 0.7956, 0.727], ["O", 0.7359, 0.903, 0.8616], ["Al", 0.2494, 0.3062, 0.7971], ["O", 0.2314, 0.6224, 0.8053], ["Al", 0.5959, 0.3889, 0.9381], ["O", 0.1815, 0.3018, 0.6502], ["Al", 0.5204, 0.7674, 0.7203], ["O", 0.817, 0.6886, 0.9589], ["O", 0.2071, 0.4057, 0.7716], ["Ti", 0.5076, 0.8264, 0.934], ["Al", 0.6483, 0.6303, 0.6669], ["O", 0.4735, 0.2791, 0.8624], ["O", 0.0356, 0.0063, 0.644], ["O", 0.2843, 0.401, 0.828], ["O", 0.1719, 0.0433, 0.7462], ["O", 0.7688, 0.1224, 0.697], ["Al", 0.8061, 0.8363, 0.9502], ["O", 0.6695, 0.1533, 0.7518], ["O", 0.6846, 0.3346, 0.962], ["Al", 0.5093, 0.5483, 0.7649], ["Al", 0.8314, 0.5088, 0.6662], ["Al", 0.3471, 0.5795, 0.8282], ["O", 0.8919, 0.032, 0.7468], ["O", 0.8042, 0.7002, 0.8642], ["Al", 0.5781, 0.7954, 0.802], ["O", 0.1508, 0.2956, 0.9589], ["O", 0.9204, 0.6148, 0.8978], ["Al", 0.1505, 0.585, 0.875], ["Al", 0.3831, 0.9292, 0.8107], ["O", 0.4835, 0.2327, 0.743], ["Al", 0.4044, 0.5329, 0.8889], ["Al", 0.1596, 0.6912, 0.66], ["Al", 0.8988, 0.0271, 0.7858], ["O", 0.0338, 0.5567, 0.9568], ["O", 0.4933, 0.2221, 0.9215], ["Al", 0.3245, 0.1454, 0.722], ["O", 0.0014, 0.5633, 0.6444], ["Al", 0.2839, 0.8508, 0.7099], ["O", 0.7327, 0.3322, 0.649], ["Al", 0.7812, 0.9837, 0.8952], ["Al", 0.8031, 0.6767, 0.9027], ["Al", 0.6974, 0.1774, 0.9443], ["Al", 0.9787, 0.1582, 0.9471], ["Al", 0.5106, 0.9892, 0.7604], ["O", 0.5412, 0.5563, 0.8655], ["O", 0.7865, 0.6227, 0.6441], ["O", 0.7447, 0.2019, 0.8217], ["O", 0.3233, 0.1608, 0.6466], ["Al", 0.0849, 0.6517, 0.8095], ["O", 0.1547, 0.6361, 0.9108], ["O", 0.1768, 0.8522, 0.6458], ["O", 0.3375, 0.3536, 0.9074], ["O", 0.6983, 0.6295, 0.7594], ["Al", 0.024, 0.1421, 0.6635], ["O", 0.4916, 0.4749, 0.65], ["Al", 0.1594, 0.9787, 0.7836], ["O", 0.2922, 0.5671, 0.8672], ["O", 0.1999, 0.8625, 0.96], ["Ti", 0.0228, 0.356, 0.7779], ["O", 0.5289, 0.0526, 0.9614], ["O", 0.9443, 0.1423, 0.9101], ["O", 0.6466, 0.348, 0.7885], ["O", 0.1413, 0.6956, 0.6968], ["O", 0.3009, 0.1546, 0.961], ["O", 0.9543, 0.9981, 0.9619], ["O", 0.7299, 0.5598, 0.6928], ["O", 0.424, 0.8194, 0.6964], ["Al", 0.9676, 0.5057, 0.9181], ["Ti", 0.6749, 0.0388, 0.839], ["Al", 0.1832, 0.003, 0.664], ["O", 0.9003, 0.4193, 0.6909], ["Al", 0.6134, 0.4428, 0.8678], ["O", 0.3481, 0.9043, 0.7433], ["O", 0.6483, 0.8222, 0.9632], ["O", 0.9191, 0.6584, 0.8114], ["O", 0.1171, 0.5554, 0.7516], ["O", 0.4469, 0.6221, 0.7904], ["Al", 0.4495, 0.2343, 0.7836], ["Al", 0.3774, 0.2168, 0.8926], ["Al", 0.7732, 0.0919, 0.7334], ["O", 0.5076, 0.7395, 0.8373], ["O", 0.079, 0.6492, 0.849], ["O", 0.1954, 0.8514, 0.802], ["O", 0.4705, 0.8635, 0.789], ["O", 0.6159, 0.9167, 0.7407], ["O", 0.9282, 0.2981, 0.7436], ["O", 0.4809, 0.4362, 0.9591], ["Al", 0.7969, 0.6247, 0.7281], ["O", 0.6575, 0.4992, 0.9075], ["O", 0.4798, 0.6826, 0.9125], ["Al", 0.6613, 0.7282, 0.8497], ["Al", 0.8124, 0.2514, 0.6724], ["Al", 0.8911, 0.2577, 0.8932], ["O", 0.8181, 0.477, 0.7397], ["O", 0.4907, 0.9806, 0.8416], ["O", 0.02, 0.2, 0.7955]]}, "structure_after_r2scan": {"lattice_angstrom": [[9.567, 5.524, 0.0], [-9.567, 5.524, 0.0], [0.0, 0.0, 46.219]], "sites_fractional": [["Ga", 0.9976, 0.5015, 0.6059], ["Ga", 0.1634, 0.8333, 0.6062], ["Ga", 0.9974, 0.9943, 0.6056], ["Ga", 0.1643, 0.3244, 0.6114], ["Ga", 0.3275, 0.6619, 0.6054], ["Ga", 0.3301, 0.1604, 0.6072], ["Ga", 0.5002, 0.4954, 0.6098], ["Ga", 0.6603, 0.8198, 0.6035], ["Ga", 0.5034, 0.9919, 0.6075], ["Ga", 0.6728, 0.3269, 0.6098], ["Ga", 0.8273, 0.6574, 0.6055], ["Ga", 0.8384, 0.1643, 0.6055], ["N", 0.1647, 0.6669, 0.5923], ["N", 0.3367, 0.9966, 0.594], ["N", 0.1653, 0.1643, 0.5927], ["N", 0.3308, 0.4932, 0.5958], ["N", 0.4951, 0.8255, 0.5914], ["N", 0.5031, 0.328, 0.5957], ["N", 0.662, 0.6543, 0.591], ["N", 0.8284, 0.9922, 0.5928], ["N", 0.6679, 0.1611, 0.594], ["N", 0.8292, 0.4917, 0.5921], ["N", 0.9948, 0.8263, 0.5925], ["N", 0.0066, 0.337, 0.5937], ["Ga", 0.1663, 0.6669, 0.5504], ["Ga", 0.3342, 0.9999, 0.5513], ["Ga", 0.1669, 0.1676, 0.5511], ["Ga", 0.333, 0.498, 0.5522], ["Ga", 0.499, 0.8327, 0.55], ["Ga", 0.5014, 0.3333, 0.5524], ["Ga", 0.6657, 0.6641, 0.55], ["Ga", 0.8329, 0.9991, 0.5506], ["Ga", 0.6665, 0.1666, 0.5514], ["Ga", 0.8323, 0.4985, 0.5506], ["Ga", 0.999, 0.8322, 0.5506], ["Ga", 0.0026, 0.3349, 0.5514], ["N", 0.0, 0.5, 0.537], ["N", 0.1667, 0.8333, 0.537], ["N", 0.0, 0.0, 0.537], ["N", 0.1667, 0.3333, 0.537], ["N", 0.3333, 0.6667, 0.537], ["N", 0.3333, 0.1667, 0.537], ["N", 0.5, 0.5, 0.537], ["N", 0.6667, 0.8333, 0.537], ["N", 0.5, 0.0, 0.537], ["N", 0.6667, 0.3333, 0.537], ["N", 0.8333, 0.6667, 0.537], ["N", 0.8333, 0.1667, 0.537], ["Ga", 0.0, 0.5, 0.4947], ["Ga", 0.1667, 0.8333, 0.4947], ["Ga", 0.0, 0.0, 0.4947], ["Ga", 0.1667, 0.3333, 0.4947], ["Ga", 0.3333, 0.6667, 0.4947], ["Ga", 0.3333, 0.1667, 0.4947], ["Ga", 0.5, 0.5, 0.4947], ["Ga", 0.6667, 0.8333, 0.4947], ["Ga", 0.5, 0.0, 0.4947], ["Ga", 0.6667, 0.3333, 0.4947], ["Ga", 0.8333, 0.6667, 0.4947], ["Ga", 0.8333, 0.1667, 0.4947], ["N", 0.1667, 0.6667, 0.4808], ["N", 0.3333, 1.0, 0.4808], ["N", 0.1667, 0.1667, 0.4808], ["N", 0.3333, 0.5, 0.4808], ["N", 0.5, 0.8333, 0.4808], ["N", 0.5, 0.3333, 0.4808], ["N", 0.6667, 0.6667, 0.4808], ["N", 0.8333, 1.0, 0.4808], ["N", 0.6667, 0.1667, 0.4808], ["N", 0.8333, 0.5, 0.4808], ["N", 0.0, 0.8333, 0.4808], ["N", 1.0, 0.3333, 0.4808], ["Ga", 0.1667, 0.6667, 0.4385], ["Ga", 0.3333, 1.0, 0.4385], ["Ga", 0.1667, 0.1667, 0.4385], ["Ga", 0.3333, 0.5, 0.4385], ["Ga", 0.5, 0.8333, 0.4385], ["Ga", 0.5, 0.3333, 0.4385], ["Ga", 0.6667, 0.6667, 0.4385], ["Ga", 0.8333, 1.0, 0.4385], ["Ga", 0.6667, 0.1667, 0.4385], ["Ga", 0.8333, 0.5, 0.4385], ["Ga", 0.0, 0.8333, 0.4385], ["Ga", 1.0, 0.3333, 0.4385], ["N", 0.0, 0.5, 0.4246], ["N", 0.1667, 0.8333, 0.4246], ["N", 0.0, 0.0, 0.4246], ["N", 0.1667, 0.3333, 0.4246], ["N", 0.3333, 0.6667, 0.4246], ["N", 0.3333, 0.1667, 0.4246], ["N", 0.5, 0.5, 0.4246], ["N", 0.6667, 0.8333, 0.4246], ["N", 0.5, 0.0, 0.4246], ["N", 0.6667, 0.3333, 0.4246], ["N", 0.8333, 0.6667, 0.4246], ["N", 0.8333, 0.1667, 0.4246], ["Ga", 0.0, 0.5, 0.3823], ["Ga", 0.1667, 0.8333, 0.3823], ["Ga", 0.0, 0.0, 0.3823], ["Ga", 0.1667, 0.3333, 0.3823], ["Ga", 0.3333, 0.6667, 0.3823], ["Ga", 0.3333, 0.1667, 0.3823], ["Ga", 0.5, 0.5, 0.3823], ["Ga", 0.6667, 0.8333, 0.3823], ["Ga", 0.5, 0.0, 0.3823], ["Ga", 0.6667, 0.3333, 0.3823], ["Ga", 0.8333, 0.6667, 0.3823], ["Ga", 0.8333, 0.1667, 0.3823], ["N", 0.1667, 0.6667, 0.3684], ["N", 0.3333, 1.0, 0.3684], ["N", 0.1667, 0.1667, 0.3684], ["N", 0.3333, 0.5, 0.3684], ["N", 0.5, 0.8333, 0.3684], ["N", 0.5, 0.3333, 0.3684], ["N", 0.6667, 0.6667, 0.3684], ["N", 0.8333, 1.0, 0.3684], ["N", 0.6667, 0.1667, 0.3684], ["N", 0.8333, 0.5, 0.3684], ["N", 0.0, 0.8333, 0.3684], ["N", 1.0, 0.3333, 0.3684], ["H", 0.3333, 1.0, 0.3464], ["H", 0.1667, 0.1667, 0.3464], ["H", 0.3333, 0.5, 0.3464], ["H", 0.5, 0.8333, 0.3464], ["H", 0.6667, 0.6667, 0.3464], ["H", 0.6667, 0.1667, 0.3464], ["H", 0.8333, 0.5, 0.3464], ["H", 0.0, 0.8333, 0.3464], ["H", 1.0, 0.3333, 0.3464], ["Ga", 0.0034, 0.5113, 0.9959], ["Ga", 0.1707, 0.8408, 0.9995], ["Ga", 0.9967, 0.0026, 0.0011], ["Ga", 0.1642, 0.3345, 0.9998], ["Ga", 0.3355, 0.673, 0.0009], ["Ga", 0.331, 0.1667, 0.0002], ["Ga", 0.5004, 0.4977, 0.9987], ["Ga", 0.6603, 0.8324, 0.0028], ["Ga", 0.5056, 0.0114, 0.0002], ["Ga", 0.67, 0.3409, 0.0028], ["Ga", 0.8335, 0.67, 0.9982], ["Ga", 0.8326, 0.17, 0.003], ["N", 0.1671, 0.6715, 0.0136], ["N", 0.3362, 0.005, 0.0142], ["N", 0.1642, 0.1688, 0.0141], ["N", 0.3341, 0.5011, 0.0122], ["N", 0.4992, 0.8415, 0.0148], ["N", 0.4983, 0.3331, 0.0145], ["N", 0.6635, 0.6638, 0.014], ["N", 0.83, 0.001, 0.0154], ["N", 0.67, 0.1742, 0.0156], ["N", 0.8397, 0.509, 0.0135], ["N", 0.0015, 0.8377, 0.0129], ["N", 0.0029, 0.3427, 0.0127], ["Ga", 0.1658, 0.6669, 0.0556], ["Ga", 0.3337, 0.0004, 0.0561], ["Ga", 0.1664, 0.1669, 0.0563], ["Ga", 0.3339, 0.5, 0.0555], ["Ga", 0.4997, 0.8348, 0.0566], ["Ga", 0.4994, 0.3332, 0.0564], ["Ga", 0.6664, 0.6652, 0.056], ["Ga", 0.833, 1.0, 0.057], ["Ga", 0.6665, 0.1671, 0.0571], ["Ga", 0.8359, 0.5024, 0.0557], ["Ga", 0.0001, 0.8333, 0.0556], ["Ga", 0.0012, 0.3362, 0.0556], ["N", 0.0, 0.5, 0.07], ["N", 0.1667, 0.8333, 0.07], ["N", 0.0, 0.0, 0.07], ["N", 0.1667, 0.3333, 0.07], ["N", 0.3333, 0.6667, 0.07], ["N", 0.3333, 0.1667, 0.07], ["N", 0.5, 0.5, 0.07], ["N", 0.6667, 0.8333, 0.07], ["N", 0.5, 0.0, 0.07], ["N", 0.6667, 0.3333, 0.07], ["N", 0.8333, 0.6667, 0.07], ["N", 0.8333, 0.1667, 0.07], ["Ga", 0.0, 0.5, 0.1124], ["Ga", 0.1667, 0.8333, 0.1124], ["Ga", 0.0, 0.0, 0.1124], ["Ga", 0.1667, 0.3333, 0.1124], ["Ga", 0.3333, 0.6667, 0.1124], ["Ga", 0.3333, 0.1667, 0.1124], ["Ga", 0.5, 0.5, 0.1124], ["Ga", 0.6667, 0.8333, 0.1124], ["Ga", 0.5, 0.0, 0.1124], ["Ga", 0.6667, 0.3333, 0.1124], ["Ga", 0.8333, 0.6667, 0.1124], ["Ga", 0.8333, 0.1667, 0.1124], ["N", 0.1667, 0.6667, 0.1262], ["N", 0.3333, 1.0, 0.1262], ["N", 0.1667, 0.1667, 0.1262], ["N", 0.3333, 0.5, 0.1262], ["N", 0.5, 0.8333, 0.1262], ["N", 0.5, 0.3333, 0.1262], ["N", 0.6667, 0.6667, 0.1262], ["N", 0.8333, 1.0, 0.1262], ["N", 0.6667, 0.1667, 0.1262], ["N", 0.8333, 0.5, 0.1262], ["N", 0.0, 0.8333, 0.1262], ["N", 1.0, 0.3333, 0.1262], ["Ga", 0.1667, 0.6667, 0.1686], ["Ga", 0.3333, 1.0, 0.1686], ["Ga", 0.1667, 0.1667, 0.1686], ["Ga", 0.3333, 0.5, 0.1686], ["Ga", 0.5, 0.8333, 0.1686], ["Ga", 0.5, 0.3333, 0.1686], ["Ga", 0.6667, 0.6667, 0.1686], ["Ga", 0.8333, 1.0, 0.1686], ["Ga", 0.6667, 0.1667, 0.1686], ["Ga", 0.8333, 0.5, 0.1686], ["Ga", 0.0, 0.8333, 0.1686], ["Ga", 1.0, 0.3333, 0.1686], ["N", 0.0, 0.5, 0.1824], ["N", 0.1667, 0.8333, 0.1824], ["N", 0.0, 0.0, 0.1824], ["N", 0.1667, 0.3333, 0.1824], ["N", 0.3333, 0.6667, 0.1824], ["N", 0.3333, 0.1667, 0.1824], ["N", 0.5, 0.5, 0.1824], ["N", 0.6667, 0.8333, 0.1824], ["N", 0.5, 0.0, 0.1824], ["N", 0.6667, 0.3333, 0.1824], ["N", 0.8333, 0.6667, 0.1824], ["N", 0.8333, 0.1667, 0.1824], ["Ga", 0.0, 0.5, 0.2248], ["Ga", 0.1667, 0.8333, 0.2248], ["Ga", 0.0, 0.0, 0.2248], ["Ga", 0.1667, 0.3333, 0.2248], ["Ga", 0.3333, 0.6667, 0.2248], ["Ga", 0.3333, 0.1667, 0.2248], ["Ga", 0.5, 0.5, 0.2248], ["Ga", 0.6667, 0.8333, 0.2248], ["Ga", 0.5, 0.0, 0.2248], ["Ga", 0.6667, 0.3333, 0.2248], ["Ga", 0.8333, 0.6667, 0.2248], ["Ga", 0.8333, 0.1667, 0.2248], ["N", 0.1667, 0.6667, 0.2386], ["N", 0.3333, 1.0, 0.2386], ["N", 0.1667, 0.1667, 0.2386], ["N", 0.3333, 0.5, 0.2386], ["N", 0.5, 0.8333, 0.2386], ["N", 0.5, 0.3333, 0.2386], ["N", 0.6667, 0.6667, 0.2386], ["N", 0.8333, 1.0, 0.2386], ["N", 0.6667, 0.1667, 0.2386], ["N", 0.8333, 0.5, 0.2386], ["N", 0.0, 0.8333, 0.2386], ["N", 1.0, 0.3333, 0.2386], ["H", 0.3333, 1.0, 0.2607], ["H", 0.1667, 0.1667, 0.2607], ["H", 0.3333, 0.5, 0.2607], ["H", 0.5, 0.8333, 0.2607], ["H", 0.6667, 0.6667, 0.2607], ["H", 0.6667, 0.1667, 0.2607], ["H", 0.8333, 0.5, 0.2607], ["H", 0.0, 0.8333, 0.2607], ["H", 1.0, 0.3333, 0.2607], ["Ti", 0.358, 0.0233, 0.9361], ["Al", 0.3217, 0.6199, 0.7692], ["O", 0.6041, 0.7293, 0.6894], ["Ti", 0.4915, 0.7942, 0.6614], ["O", 0.453, 0.389, 0.7785], ["O", 0.6009, 0.7383, 0.6395], ["Al", 0.0286, 0.983, 0.7277], ["Al", 0.85, 0.735, 0.7912], ["O", 0.7474, 0.9774, 0.7994], ["O", 0.778, 0.4583, 0.8467], ["O", 0.9866, 0.9199, 0.7878], ["O", 0.2801, 0.0505, 0.9048], ["O", 0.4561, 0.6305, 0.7406], ["O", 0.5376, 0.9589, 0.6457], ["Al", 0.9241, 0.6328, 0.8526], ["O", 0.3457, 0.6963, 0.9619], ["Al", 0.7034, 0.3323, 0.7501], ["Al", 0.3096, 0.3074, 0.9444], ["O", 0.8355, 0.1824, 0.9628], ["O", 0.3783, 0.8733, 0.9238], ["O", 0.9792, 0.4651, 0.7999], ["Al", 0.2173, 0.7191, 0.943], ["Al", 0.0145, 0.5053, 0.7247], ["O", 0.3558, 0.2585, 0.7005], ["O", 0.823, 0.3266, 0.9199], ["O", 0.2627, 0.9771, 0.6936], ["O", 0.7186, 0.7352, 0.8108], ["O", 0.0114, 0.4215, 0.8836], ["O", 0.818, 0.8386, 0.9118], ["O", 0.2892, 0.1575, 0.7968], ["O", 0.0694, 0.0598, 0.6929], ["O", 0.7525, 0.1198, 0.8752], ["O", 0.483, 0.0831, 0.7846], ["O", 0.894, 0.189, 0.6434], ["Al", 0.8005, 0.3786, 0.8143], ["O", 0.6579, 0.96, 0.9194], ["Al", 0.3364, 0.3036, 0.6666], ["O", 0.3036, 0.6831, 0.646], ["O", 0.9489, 0.8024, 0.7262], ["O", 0.7634, 0.9163, 0.8588], ["Al", 0.2786, 0.3179, 0.7959], ["O", 0.2589, 0.6397, 0.8064], ["Al", 0.6018, 0.4051, 0.9381], ["O", 0.1714, 0.2951, 0.6527], ["Al", 0.5449, 0.7788, 0.7194], ["O", 0.8201, 0.6919, 0.9593], ["O", 0.2393, 0.426, 0.771], ["Ti", 0.5087, 0.8067, 0.9331], ["Al", 0.6431, 0.62, 0.6669], ["O", 0.4985, 0.2845, 0.8631], ["O", 0.0085, 0.9997, 0.6446], ["O", 0.3005, 0.4055, 0.8274], ["O", 0.1931, 0.0417, 0.7459], ["O", 0.8705, 0.1528, 0.6933], ["Al", 0.8063, 0.8366, 0.9492], ["O", 0.7119, 0.1779, 0.7464], ["O", 0.694, 0.3589, 0.9633], ["Al", 0.5335, 0.5569, 0.7652], ["Al", 0.8258, 0.5035, 0.6664], ["Al", 0.366, 0.585, 0.8284], ["O", 0.9217, 0.0451, 0.7456], ["O", 0.8154, 0.7019, 0.8633], ["Al", 0.595, 0.8026, 0.8006], ["O", 0.149, 0.2946, 0.958], ["O", 0.9358, 0.6242, 0.8975], ["Al", 0.1596, 0.5811, 0.8745], ["Al", 0.4019, 0.9264, 0.8041], ["O", 0.5188, 0.25, 0.7417], ["Al", 0.4132, 0.5233, 0.8871], ["Al", 0.1489, 0.6861, 0.6605], ["Al", 0.918, 0.039, 0.7846], ["O", 0.0371, 0.5593, 0.9566], ["O", 0.5176, 0.2306, 0.9229], ["Al", 0.3541, 0.1237, 0.7218], ["O", 0.9948, 0.5565, 0.6443], ["Al", 0.2895, 0.8464, 0.7094], ["O", 0.7322, 0.328, 0.6493], ["Al", 0.7865, 0.9822, 0.8936], ["Al", 0.8165, 0.6824, 0.9016], ["Al", 0.6975, 0.2115, 0.9459], ["Al", 0.9723, 0.1615, 0.9465], ["Al", 0.5477, 0.0133, 0.7549], ["O", 0.5541, 0.5598, 0.8634], ["O", 0.7767, 0.6124, 0.6437], ["O", 0.7785, 0.2162, 0.8224], ["O", 0.3035, 0.1482, 0.6466], ["Al", 0.1057, 0.6599, 0.809], ["O", 0.1645, 0.6313, 0.9106], ["O", 0.154, 0.841, 0.6466], ["O", 0.3494, 0.348, 0.9066], ["O", 0.7214, 0.6395, 0.7595], ["Al", 0.9999, 0.1342, 0.6673], ["O", 0.4838, 0.4639, 0.6513], ["Al", 0.1762, 0.988, 0.7833], ["O", 0.3046, 0.5675, 0.8668], ["O", 0.2068, 0.862, 0.96], ["Ti", 0.0564, 0.3757, 0.7759], ["O", 0.536, 0.0692, 0.9615], ["O", 0.9408, 0.1447, 0.9095], ["O", 0.6771, 0.3562, 0.7873], ["O", 0.138, 0.679, 0.6986], ["O", 0.3047, 0.1562, 0.9604], ["O", 0.9493, 0.0022, 0.9616], ["O", 0.7348, 0.5613, 0.6935], ["O", 0.4196, 0.8008, 0.6978], ["Al", 0.9765, 0.5103, 0.9173], ["Ti", 0.6946, 0.0471, 0.8375], ["Al", 0.1599, 0.9973, 0.6661], ["O", 0.9038, 0.4221, 0.6908], ["Al", 0.6331, 0.4518, 0.8665], ["O", 0.3922, 0.9673, 0.7353], ["O", 0.647, 0.8133, 0.9634], ["O", 0.9418, 0.6721, 0.8114], ["O", 0.1567, 0.5868, 0.7516], ["O", 0.4686, 0.6252, 0.7913], ["Al", 0.4792, 0.2425, 0.7815], ["Al", 0.4023, 0.2192, 0.893], ["Al", 0.8222, 0.1187, 0.7304], ["O", 0.5266, 0.75, 0.8364], ["O", 0.0957, 0.6544, 0.8488], ["O", 0.2162, 0.8583, 0.7982], ["O", 0.477, 0.8519, 0.7793], ["O", 0.649, 0.9455, 0.7333], ["O", 0.9731, 0.3285, 0.7405], ["O", 0.4787, 0.4381, 0.959], ["Al", 0.8152, 0.6339, 0.7277], ["O", 0.6688, 0.508, 0.907], ["O", 0.4808, 0.6597, 0.913], ["Al", 0.6786, 0.7365, 0.8484], ["Al", 0.8386, 0.2663, 0.6703], ["Al", 0.8847, 0.2581, 0.8924], ["O", 0.8531, 0.4999, 0.7392], ["O", 0.5107, 0.9789, 0.8347], ["O", 0.0416, 0.2132, 0.7928]]}, "definitions": "The barrier for holes is the channel's valence edge less the insulator's, and that for electrons is the insulator's conduction edge less the channel's. By our own rule, the glass's valence edge passes over one filled level for every 20 anions, which in oxides usually puts it 0.2 to 0.7 eV under the highest, and with nitrogen can put it further. Its conduction edge passes over up to as many empty levels that are spread over fewer than ten atoms.", "run_times": ["r²SCAN and HSE06 on the channel's crystal (4 atoms): 11 s on 16 vCPUs (Intel Xeon).", "melt, quench and vibrations of the glass with PET-MAD, 6 runs (125 atoms): 1,057 to 2,979 s each on 4 vCPUs (AMD EPYC, Intel Xeon).", "r²SCAN relaxation of the glass in the DFT code, 6 runs (125 atoms): 115 to 722 s each on 16 vCPUs (AMD EPYC, Intel Xeon).", "levels of the glass in the DFT code, once with HSE06 and twice with dielectric-dependent PBE0, 6 runs (125 atoms): 191 to 329 s each on 16 vCPUs (AMD EPYC).", "melt and quench of the insulator on the channel with PET-MAD, 10 runs (302 atoms): 1,320 to 2,757 s each on 16 vCPUs (AMD EPYC).", "r²SCAN relaxation of the stack in the DFT code, 10 runs (392 atoms): 227 to 658 s each on 16 vCPUs (AMD EPYC, Intel Xeon)."]}